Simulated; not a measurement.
{"formula": "Rb3Ac2USe6", "space_group": "C2/m", "property": "electric field gradients and quadrupole couplings", "method": {"name": "r²SCAN+rVV10", "program": "dft", "known_error": "In our tests on 74 crystals, none a known magnet or with a U, 83 quadrupole couplings lay typically 10% from the measured ones, but small ones can be far off, and in four salts with nearly degenerate d orbitals Fe's Mössbauer splittings were mostly 1.6 to 3 times too large."}, "notes": ["The gradients are for atoms at rest. Vzz is the tensor's principal value of largest size. A coupling is the size of eQVzz/h, for the isotope's tabulated quadrupole moment Q (Stone, IAEA, INDC(NDS)-0833, 2021). A site's number counts its element's sites in the structure's order.", "Spin–orbit coupling is left out, which can move the gradients at and beside U. In our tests it moved some heavy elements' by next to nothing, and Bi's in Bi₂Se₃ by over half.", "We haven't compared a gradient at Ac with measurement, so the known error doesn't cover it.", "The gradients are those of the magnetic state, whose order, uneven filling of the orbitals or slight distortion can give a site a gradient or an asymmetry that the structure's symmetry forbids. Where it makes a site's atoms differ, the largest is given. An NQR line leaves out the hyperfine field of that order, which would split it.", "The remaining notes are on the crystal's structure and ground state.", "A partly filled 5f shell has several states in r²SCAN, and a calculation can end in one that is up to 0.1 eV per atom above the lowest, with another gap and another ranking of the magnetic orders.", "The ground state's moments on uranium are the spins alone, without the orbital moments that spin–orbit coupling brings. The real moments on uranium, and their order, may be quite different, or they may vanish.", "r²SCAN puts the filled 5f levels of uranium too high and the empty ones too low, so the real gap may be much wider than r²SCAN's.", "The ground state's two gaps alone don't show whether spin–orbit coupling has inverted the bands.", "With spin–orbit coupling a gap in r²SCAN+rVV10 is usually too narrow, unless the bands are inverted, so it needn't be nearer the real one than the gap without.", "r²SCAN+rVV10 can choose the wrong magnetic order, or give one to a crystal that really has none."], "caution": "The crystal's structure or ground state is in some doubt; see the notes after the results.", "values": {"sites": {"Rb1": {"Vzz_1e21_V_per_m2": -3.51, "asymmetry": 0.17, "Vzz_axis": "at 42° to its shortest bond (to Se)", "isotope": "87Rb", "quadrupole_coupling_size_MHz": 11.3, "highest_NQR_line_MHz": 5.69}, "Rb2": {"Vzz_1e21_V_per_m2": -3.28, "asymmetry": 0.01, "Vzz_axis": "at 41° to its shortest bond (to Se)", "isotope": "87Rb", "quadrupole_coupling_size_MHz": 10.6, "highest_NQR_line_MHz": 5.29}, "Ac": {"Vzz_1e21_V_per_m2": 11.4, "asymmetry": 0.0}, "U": {"Vzz_1e21_V_per_m2": null}, "Se1": {"Vzz_1e21_V_per_m2": 1.05, "asymmetry": 0.03}, "Se2": {"Vzz_1e21_V_per_m2": 1.05, "asymmetry": 0.09}}}, "structure": {"cell": {"a": 7.803, "b": 13.515, "c": 8.328, "beta": 108.22}, "sites": [["Rb", "2a", 0, 0, 0], ["Rb", "4g", 0, 0.3318, 0], ["Ac", "4h", 0, 0.1665, 0.5], ["U", "2d", 0, 0.5, 0.5], ["Se", "4i", 0.2477, 0, 0.7083], ["Se", "8j", 0.2304, 0.339, 0.7081]], "relaxed_in": "r²SCAN+rVV10", "starting_structure": "a calculated one from the Alexandria database"}, "ground_state": {"method": "r²SCAN+rVV10", "program": "dft", "energy_above_hull_meV_per_atom": 7, "magnetic_order": "ferromagnetic", "kind_of_order_is_decided_in_this_method": false}, "notes_on_the_results": {"notes": ["In 10²¹ V/m², Vzz comes out as +4.3 (asymmetry 0.01) at U. That isn't given as a value, since the f shell may be partly filled, and this calculation can't be relied on for which of its orbitals are filled.", "The remaining notes are on the crystal's structure and ground state.", "The magnetic order is undecided, since the lowest states are too close to rank with confidence.", "The gap depends on the order: in r²SCAN+rVV10 and on the same k-points, another state, with opposed spins and no net moment, has a gap that is 0.06 eV wider."]}, "run_times": {"this_property": ["r²SCAN+rVV10 single point with electric field gradients (12 atoms, 160 k-points, spin-polarised): 1.9 min on 16 vCPUs (Intel Xeon)."]}}